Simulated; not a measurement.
{"film": "amorphous In–Ga oxide (In:Ga = 3:1)", "defect": "an oxygen vacancy", "method": "Plane-wave PAW DFT in VASP 6.6.1, with the potentials In_d, Ga_d_GW, Zn, O and H, at 450 eV, in a periodic amorphous cell of about 72 metal atoms, made self-consistent at the one k-point (¼, ¼, ¼). Each run begins with a rough one in PBEsol, which in a charged cell gives a BRMIX warning, as it starts from neutral atoms. Every run is a single point at a structure that r²SCAN relaxed in our DFT code, in a cell that a learned potential had quenched. A defect's structure is a minimum from a search about one site. It needn't be the lowest there, nor its charge the stable one. The cell has one defect for about 100 O, and a uniform background cancels any charge. Its O are matched to the perfect film's by the least movement, which also names any vacant site, and a distance from the defect is from the nearest of that site and its H. The O K edge is the absorption of X-rays by one O's 1s electron, in the dipole approximation, as the mean of three polarisations. The cell is made self-consistent, without spin, with a whole 1s electron or half of one taken from that O and from the cell, in the meta-GGA r²SCAN or LAK. With that density held, the empty levels are found at four special k-points. A line's energy is its level, plus the cost in total energy of the whole hole in the same functional, plus one constant for each method, which puts crystalline ZnO's highest peak at 537.6 eV, the median of seven published spectra, which span 1.1 eV. Lines are Gaussians, 1 eV wide at half height, and there are no vibrations or excitations of a second electron. Everything is for 528 to 548 eV. The edge is where the cross-section first reaches 0.25 Mb, the mean energy is weighted by it, and a peak is a maximum that stands out by 3% of the highest. An initial-state shift is the depth of r²SCAN's 1s level with no hole, less the mean in the perfect cell. For that, the levels of the half of the atoms that lie furthest from the defect are aligned with the perfect cell's. The O is the hydroxyl's, or at a vacancy the one within 4 Å whose level the vacancy changes most, up or down. It's compared with the O at the same site of the perfect film. A film's spectrum would be the mean over all its O. The initial-state shifts aren't corrected for the charged defect's periodic images or background. In, Ga and Zn count as bonded to O within 2.65, 2.35 and 2.5 Å, and to H within 2.45, 2.2 and 2.25, and H to O within 1.3.", "film's_making": "The film is modelled by 8 cubic, periodic and stoichiometric cells of 180 atoms, with no surface and no hydrogen of their own. A learned potential cooled each from a melt, at 10 K/ps from 1,900 to 700 K, at no pressure. r²SCAN relaxed the cells to zero pressure, though a cube keeps a shear stress of about 1 GPa, and aged them: it put a vacancy (neutral, and +2) or a proton at each O, or a hydride beside each metal atom, relaxed, undid that and relaxed again, and kept any form that was over 0.04 eV lower with no O–O or metal–metal bond. A wider search can still find lower ones. A sputtered or ALD film isn't made so, and its structure may differ.", "known_errors": "At three sites in r²SCAN with a whole hole, a 3×3×3 mesh in place of the four k-points changed the cross-section by 1% on average, and moved the edge and peaks by at most 0.1 eV, though a faint peak can come or go. No larger cell was tried, and no second code has repeated a spectrum.", "lab_check": "Six measured peaks of crystalline β-Ga₂O₃, In₂O₃ and Mg(OH)₂ were compared with our nearest ones. On the scale that we had fixed beforehand, from the highest peaks of ZnO and MgO, r²SCAN's with a whole hole were 1.0 eV off on average, or 30% of the peaks' spacing, which misses our bar of 15%. That matched different peaks of MgO, so after seeing the spectra we set the scale here on ZnO alone. On it the miss is 0.5 eV (15%) with a whole hole in either functional, which is no fresh test. Half a hole does as well on the oxides, but gives no separate first peak in the hydroxide. The heights weren't checked, and we found no measured spectrum of a film like these or of a defect.", "series": "O K edges: oxygen vacancies in amorphous In–Ga oxide (In:Ga = 3:1)", "cell": {"name": "cell 1, site 98", "atoms_with_no_defect": "In54 Ga18 O108", "side_Å": 13.27, "film's_density_g/cm³": 6.51}, "charge": "+2", "metals_about_the_vacant_site_in_the_perfect_film": "In3Ga", "atoms_within_4_Å_of_the_defect_or_described_below,_by_their_numbers_in_this_cell,_xyz_in_Å": "the vacant site: 0.00 0.00 0.00; O 79: -0.07 2.03 -0.39; In 21: -1.42 -1.29 -1.14; Ga 66: -1.32 1.60 0.99; In 36: 1.58 1.14 -1.26; O 120: 0.69 -0.27 2.21; O 177: -1.94 -0.08 1.45; O 176: 0.24 -2.40 -0.54; In 41: 1.24 -2.10 1.32; O 88: -2.40 0.49 -1.56; O 152: 2.73 0.91 0.82; Ga 69: 1.60 1.36 2.31; O 138: -0.17 2.31 2.30; O 113: 0.42 0.87 -3.21; O 82: 2.58 -0.31 -2.30; In 6: -1.00 -0.95 3.25; O 178: -2.67 -2.45 0.01; O 170: -1.02 -1.55 -3.13; O 133: 2.97 -2.14 0.21; O 155: -0.46 -2.82 2.38; O 128: -2.78 2.62 0.51", "O": "atom 177", "is": "the most changed O within 4 Å", "neighbours_(and_how_many_O_each_metal_has)": "Ga at 1.86 Å (4 O), In at 2.13 Å (5 O), In at 2.21 Å (5 O)", "from_the_defect_Å": 2.43, "in_the_perfect_film": "Ga at 1.92 Å (5 O), In at 2.08 Å (5 O), In at 2.11 Å (5 O)", "moved_from_there_Å": 0.33, "initial-state_shift_in_r²SCAN_eV": 0.62, "of_which_the_change_from_the_perfect_film_eV": 0.66, "absorption_in_the_perfect_film": {"cross-section_in_Mb_at_every_0.5_eV_from_528_eV": {"r²SCAN, whole hole": "0.00 0.00 0.00 0.00 0.01 0.03 0.08 0.21 0.44 0.73 0.90 0.81 0.67 0.68 0.68 0.58 0.60 0.75 0.79 0.77 0.85 0.89 0.77 0.60 0.56 0.60 0.55 0.45 0.37 0.33 0.31 0.31 0.29 0.26 0.25 0.27 0.30 0.32 0.33 0.33 0.35", "r²SCAN, half a hole": "0.00 0.00 0.00 0.01 0.02 0.06 0.13 0.25 0.44 0.71 0.85 0.77 0.71 0.76 0.72 0.62 0.70 0.84 0.87 0.89 1.02 1.08 0.92 0.77 0.79 0.81 0.73 0.60 0.50 0.44 0.41 0.38 0.33 0.30 0.30 0.32 0.35 0.35 0.35 0.37 0.37", "LAK, whole hole": "0.00 0.00 0.00 0.00 0.01 0.03 0.09 0.22 0.45 0.73 0.89 0.78 0.64 0.66 0.68 0.59 0.60 0.73 0.77 0.75 0.83 0.86 0.74 0.57 0.51 0.55 0.52 0.44 0.36 0.32 0.30 0.31 0.30 0.27 0.26 0.27 0.30 0.32 0.33 0.34 0.35"}, "peaks_in_eV_(and_Mb)": {"r²SCAN, whole hole": "533.0 (0.91), 534.7 (0.69), 538.4 (0.89), 540.5 (0.60)", "r²SCAN, half a hole": "533.0 (0.85), 534.6 (0.77), 538.4 (1.09), 540.3 (0.81)", "LAK, whole hole": "533.0 (0.89), 534.8 (0.68), 538.4 (0.87), 540.6 (0.55)"}, "edge_eV": {"r²SCAN, whole hole": 531.6, "r²SCAN, half a hole": 531.5, "LAK, whole hole": 531.57}, "mean_energy_eV": {"r²SCAN, whole hole": 538.3, "r²SCAN, half a hole": 538.53, "LAK, whole hole": 538.3}}, "absorption_with_the_defect": {"cross-section_in_Mb_at_every_0.5_eV_from_528_eV": {"r²SCAN, whole hole": "0.00 0.00 0.00 0.00 0.00 0.00 0.03 0.14 0.41 0.73 0.94 1.08 1.08 0.86 0.73 0.70 0.69 0.68 0.66 0.70 0.70 0.75 0.71 0.51 0.38 0.36 0.36 0.35 0.31 0.28 0.29 0.33 0.34 0.34 0.33 0.32 0.34 0.38 0.43 0.44 0.45", "r²SCAN, half a hole": "0.00 0.00 0.00 0.00 0.00 0.02 0.08 0.23 0.45 0.66 0.81 0.92 0.96 0.99 0.99 0.91 0.87 0.82 0.89 0.90 0.86 0.95 0.87 0.66 0.55 0.51 0.48 0.41 0.34 0.34 0.37 0.39 0.39 0.39 0.38 0.37 0.38 0.42 0.44 0.47 0.47", "LAK, whole hole": "0.00 0.00 0.00 0.00 0.00 0.00 0.03 0.17 0.46 0.74 0.92 1.07 1.07 0.82 0.69 0.70 0.70 0.66 0.63 0.65 0.65 0.71 0.70 0.50 0.37 0.34 0.34 0.34 0.30 0.27 0.28 0.31 0.33 0.34 0.33 0.33 0.35 0.39 0.43 0.44 0.44"}, "peaks_in_eV_(and_Mb)": {"r²SCAN, whole hole": "533.7 (1.11), 538.7 (0.77)", "r²SCAN, half a hole": "534.8 (1.01), 537.3 (0.92), 538.6 (0.95)", "LAK, whole hole": "533.7 (1.11), 538.7 (0.73)"}, "edge_eV": {"r²SCAN, whole hole": 531.73, "r²SCAN, half a hole": 531.56, "LAK, whole hole": 531.66}, "mean_energy_eV": {"r²SCAN, whole hole": 538.29, "r²SCAN, half a hole": 538.42, "LAK, whole hole": 538.27}}, "change_from_the_perfect_film_eV": {"edge": {"r²SCAN, whole hole": 0.13, "r²SCAN, half a hole": 0.06, "LAK, whole hole": 0.09}, "mean energy": {"r²SCAN, whole hole": -0.02, "r²SCAN, half a hole": -0.1, "LAK, whole hole": -0.03}}, "run_times": ["r²SCAN ground state, with core levels and field gradients, in VASP, 2 runs (179 to 180 atoms): 612 to 640 s each on 16 vCPUs (AMD EPYC, Intel Xeon).", "r²SCAN single point with a core hole, and its absorption at that density, in VASP, 2 runs (179 to 180 atoms): 2,270 to 2,551 s each on 16 vCPUs (AMD EPYC, Intel Xeon).", "r²SCAN single point with half a core hole, and its absorption at that density, in VASP, 2 runs (179 to 180 atoms): 2,598 to 2,944 s each on 16 vCPUs (AMD EPYC).", "LAK single point with a core hole, and its absorption at that density, in VASP, 2 runs (179 to 180 atoms): 2,452 to 3,238 s each on 16 vCPUs (Intel Xeon).", "LAK ground state, with core levels and field gradients, in VASP, 2 runs (179 to 180 atoms): 821 to 838 s each on 16 vCPUs (Intel Xeon)."]}